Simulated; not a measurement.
{"material": "amorphous Si₅₇B₄₃ oxynitride with 17% N", "nominal_atomic_percent": {"B": 16.26, "N": 10.57, "O": 51.62, "Si": 21.55}, "how_its_cells_were_made": "The learned potential PET-MAD-S 1.6 cooled 6 melts of about 100 atoms (starting temperature 4000 to 4400 K) at 110 to 120 K/ps, with its pressure corrected to DFT's, to 45% of their starting temperature, and then to 300 K in a few ps. VASP, in r²SCAN+rVV10 without spin, then relaxed each glass's atoms and volume at 0 K. Springs kept the hot anions from pairing. So fast a quench leaves more disorder than a real glass has, and the composition may really crystallise or unmix.", "caution": "Some of these results are doubtful; see the notes after them.", "cell": "Number 6 of 6. One cell's values scatter about the glass's.", "atoms_in_the_cell": {"B": 16, "N": 10, "O": 51, "Si": 21}, "structure": {"method": "A learned potential's quench, last relaxed in r²SCAN+rVV10 by our DFT code.", "cubic_cell_side_angstrom": 11.007, "positions_angstrom": {"B": [[7.67, 8.23, 8.19], [1.91, 4.35, 0.74], [3.44, 6.31, 0.49], [3.71, 8.09, 2.54], [5.08, 1.04, 3.5], [3.43, 0.21, 9.96], [7.61, 9.6, 6.26], [3.25, 7.23, 9.25], [9.63, 6.46, 3.68], [2.28, 8.21, 7.27], [0.48, 9.32, 8.51], [0.37, 3.07, 10.09], [3.33, 8.63, 5.18], [0.96, 1.99, 1.17], [8.84, 7.7, 1.69], [10.09, 4.11, 8.39]], "N": [[5.04, 4.63, 3.13], [2.71, 7.63, 5.99], [1.02, 3.25, 0.38], [4.76, 2.01, 2.46], [3.57, 6.78, 1.97], [6.77, 2.37, 7.87], [5.58, 3.86, 5.92], [3.62, 7.49, 10.58], [7.07, 3.28, 3.56], [8.75, 7.98, 0.22]], "O": [[2.15, 1.51, 1.68], [10.85, 1.28, 1.53], [3.5, 9.84, 5.9], [9.99, 4.55, 7.1], [8.25, 8.63, 2.52], [2.97, 5.92, 8.86], [2.09, 5.58, 0.32], [0.31, 1.23, 4.08], [6.37, 4.43, 9.54], [0.27, 10.66, 8.39], [5.02, 6.04, 7.37], [8.81, 1.27, 3.11], [4.24, 3.53, 8.12], [6.85, 6.19, 0.42], [9.16, 1.11, 8.03], [6.63, 5.88, 5.03], [2.77, 1.18, 9.61], [2.1, 1.15, 5.94], [0.44, 3.4, 5.41], [9.75, 5.24, 4.33], [2.8, 4.88, 6.49], [6.4, 3.61, 0.88], [3.99, 0.51, 4.12], [7.22, 10.74, 6.92], [10.88, 1.82, 9.89], [3.95, 9.16, 1.69], [2.52, 2.74, 4.01], [8.94, 3.74, 9.07], [9.52, 10.62, 10.33], [3.7, 8.41, 3.89], [8.77, 8.89, 8.64], [8.22, 9.7, 5.03], [9.75, 7.64, 4.37], [7.34, 8.39, 6.87], [2.57, 5.6, 4.08], [4.17, 10.22, 10.3], [3.11, 8.26, 8.36], [4.42, 5.22, 0.2], [4.62, 1.26, 6.59], [8.19, 1.79, 5.62], [0.63, 6.05, 5.8], [0.07, 8.62, 9.63], [1.03, 8.69, 7.42], [6.97, 7.46, 9.08], [2.82, 4.03, 1.92], [0.25, 4.02, 9.1], [7.5, 5.06, 7.41], [6.05, 8.7, 0.17], [10.21, 10.1, 3.25], [6.35, 0.77, 3.94], [9.38, 6.56, 2.29]], "Si": [[7.43, 3.85, 8.51], [6.12, 4.42, 4.42], [7.65, 1.77, 4.1], [2.21, 6.07, 5.57], [3.55, 5.36, 2.85], [3.55, 0.43, 5.68], [5.86, 3.32, 2.34], [3.75, 5.05, 7.78], [1.32, 2.15, 4.92], [6.21, 5.38, 6.54], [9.55, 9.0, 10.09], [5.22, 2.68, 7.11], [3.12, 2.45, 2.55], [9.11, 9.05, 3.84], [7.13, 7.6, 10.71], [10.18, 0.58, 9.17], [5.96, 4.9, 0.0], [10.31, 0.7, 2.96], [7.83, 1.23, 7.12], [10.66, 4.79, 5.65], [4.43, 8.85, 0.17]]}}, "density": {"method": "The volume that VASP's r²SCAN+rVV10 gave after the learned potential's quench.", "known_error": "It was 4% from the measured density (root mean square) in 45 oxide glasses and dense films.", "g_per_cm3": 2.14}, "thermal_conductivity": {"method": "Calculated by the harmonic theory of Allen and Feldman, in r²SCAN+rVV10 without spin, by our plane-wave PAW DFT code. That relaxed the cell's atoms again at its volume, to 0.003 eV/Å, and found its force constants by perturbation theory, at 500 eV and Γ. They were interpolated to 4×4×4 wavevectors, with the long-ranged forces of the Born charges. A mode's diffusivity sums its couplings to the others by the heat flux, and we gave that sum's delta function a Gaussian's standard deviation of 1.9 meV, which is four spacings of the lower half of the modes. The modes have Bose–Einstein statistics, and the structure is frozen at every temperature. Anharmonicity, the long free paths of sound waves, any electrons' heat and a film's interfaces are left out.", "known_error": "It usually reads low, and it failed its check on films. For about 55 bulk oxide glasses at room temperature, it gave a median 0.8 of the measured value, and 0.65 to 1.1 for eight in ten. About a quarter of those were measured as diffusivities, which we multiplied by our own heat capacities. For 19 oxide and nitride films the median was 0.8 too, but that range was 0.5 to 1.6, and it predicted the changes between one laboratory's films no better than assuming none. In–Zn and In–Ga–Zn oxides read 0.45 to 0.75, and no oxide of Hf or Zr could be checked. Other temperatures are nearly unchecked, and the cold values can be much lower still, as Si₃N₄'s was at 100 K.", "at_300_k_w_per_m_k": 0.76, "along_x_y_and_z_at_300_k_w_per_m_k": [0.69, 0.671, 0.918], "by_temperature_w_per_m_k": {"100 K": 0.349, "150 K": 0.491, "200 K": 0.601, "250 K": 0.689, "300 K": 0.76, "400 K": 0.865, "500 K": 0.937, "600 K": 0.987}}, "dielectric_response": {"method": "Perturbation theory in r²SCAN+rVV10 by our DFT code, on a shifted 2×2×2 mesh, with the ions' part from the harmonic modes at Γ. One soft mode can dominate that part in a cell.", "known_error": "These weren't themselves checked against measurements. In 356 oxide cells both constants were a median 2% above those of a method in VASP, whose static constant erred by about 25% against measured oxides. That one was 1.6 to 1.8 times too high for five of nine films with much La or Zr, and only 0.4 to 0.6 of the four highest measured constants, those of Nb₂O₅, SrTa₂O₆, LaLuO₃ and a bismuth borate.", "electronic_dielectric_constant": 2.32, "static_dielectric_constant": 3.99, "mean_born_charges_e": {"B": 2.18, "N": -1.91, "O": -1.6, "Si": 3.14}}, "notes_on_the_results": {"caution": ["In this cell, as last relaxed in r²SCAN+rVV10 by our DFT code, boron has only two neighbours within 2 Å at 1 of 16 sites. The learned potential's fast quench often leaves such atoms, which a real glass needn't have. In r²SCAN+rVV10, cells with them typically have a harmonic mode at 1,800 to 2,100 cm⁻¹, which cells without them lack."]}, "run_times": ["r²SCAN+rVV10 relaxation, perturbation theory with a field and Allen–Feldman sums in our DFT code (98 atoms): 380 s on 16 vCPUs (Intel Xeon)."]}